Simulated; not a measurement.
{"formula": "KFe(SO4)2·H2O", "space_group": "P2_1/m", "property": "relaxed structure and formation energy", "method": {"name": "r²SCAN+U (U = 2.5 eV on Fe)", "program": "dft", "known_error": "On oxides and halides with a U in our tests, it missed measured formation enthalpies by 0.03 eV per atom and volumes by 1% on average. Its competing phases and elements may have used any of our builds. Put on one zero, their energies agreed within 0.13 meV per atom in nine of ten, but about one magnetic run in fifty ended in another state."}, "notes": ["The hull is built from a list of measured and predicted phases of these elements, in the same method. Most of those were relaxed by a learned potential and then loosely by DFT, which in a few left the potential's cell as it was.", "The energies of the metals with a U, and of O₂, F₂ and Cl₂, each have a shift that is fitted to measured formation enthalpies.", "A label such as S1 counts that element's sites, in the structure's order.", "The formation energy is relative to bcc K, Fe's fitted energy, H₂ molecules, orthorhombic S₈ and O₂'s fitted energy.", "Our list of phases has no other structure of this formula, so none was compared.", "Its gap is called direct or indirect in the zone of the magnetic cell, which is twice as large as the crystal's primitive cell and folds its bands.", "In our tests on oxides, the gap in r²SCAN with a U missed measured ones by 0.5 eV on average, and was about as often too wide as too narrow.", "r²SCAN+U can choose the wrong magnetic order, or give one to a crystal that really has none."], "values": {"formation_energy_eV_per_atom": -1.652, "energy_above_hull_meV_per_atom": 0, "band_gap_eV": 2.55, "gap_is_direct": true, "least_direct_gap_eV": 2.55, "density_g_per_cm3": 2.8, "volume_Å3_per_atom": 12.05, "magnetic_order": "antiferromagnetic", "kind_of_order_is_decided_in_this_method": true, "net_moment_μB_per_formula_unit": 0.0, "dimensions_of_bonding": 3, "is_polar": false, "nearest_neighbours_Å": {"H–O": 0.98, "S–O": 1.45, "Fe–O": 1.97, "K–O": 2.79}, "neighbours": {"K": "10 O at 2.79 to 3.05 Å", "Fe": "6 O at 1.97 to 2.05 Å [FeO₆ octahedron, angles 85 to 94°]", "H": "1 O at 0.98 Å, facing 1 O at 1.94 Å (O–H···O 149°)", "S1 and S2": "4 O at 1.45 to 1.51 Å", "O1": "1 S at 1.47 Å and 1 K at 2.81 Å", "O2": "1 S at 1.48 Å and 1 Fe at 1.97 Å (S–O–Fe 143°)", "O3": "2 H at 0.98 Å (108° apart) and 1 Fe at 2.05 Å", "O4": "1 S at 1.45 Å and 3 K (1 at 2.79 and 2 at 3.05 Å)", "O5": "1 S at 1.45 Å and 2 K at 3.04 Å", "O6 and O7": "1 S at 1.49 to 1.51 Å, 1 Fe at 1.98 to 2.03 Å (S–O–Fe 133 to 139°) and 1 K at 2.83 to 2.89 Å"}, "shortest_distances_of_other_pairs_Å": {"K–Fe": 3.88}, "lowest_mixture_of_other_formulas": [{"formula": "KFe(SO4)2", "space_group": "C2/m", "share_of_atoms": 0.8, "formation_energy_eV_per_atom": -1.791}, {"formula": "H2O", "space_group": "Cmc2_1", "share_of_atoms": 0.2, "formation_energy_eV_per_atom": -1.094, "structure_is_from": "the Materials Project"}], "energy_above_that_mixture_meV_per_atom": 0}, "measured": ["Measured at an unlisted temperature: a = 7.920 Å, b = 5.146 Å, c = 9.014 Å and β = 102.76° (Effenberger et al., American Mineralogist 71, 202, 1986; COD 9000986). The relaxed volume is 0.9% larger. In the measured cell, the relaxed fractional coordinates put every atom but H within 0.06 Å of its measured place, and every H within 0.29 Å. A measured place of H is often rough, above all where it was found with X-rays, which hardly see H and put it too near the atom that it is bonded to.", "Measured: density 2.839 g/cm³ (krausite, calculated from X-ray cell).", "Measured: density 2.84 g/cm³ (krausite, specific gravity).", "Measured: volume 11.94 Å³/atom (diffraction)."], "structure": {"cell": {"a": 7.928, "b": 5.149, "c": 9.082, "beta": 102.76}, "sites": [["K", "2e", 0.0758, 0.25, 0.2151], ["Fe", "2e", 0.5892, 0.25, 0.2255], ["H", "4f", 0.3279, 0.596, 0.5001], ["S", "2e", 0.163, 0.25, 0.6553], ["S", "2e", 0.6567, 0.25, 0.8819], ["O", "2e", 0.2402, 0.25, 0.5226], ["O", "2e", 0.5604, 0.25, 0.0042], ["O", "2e", 0.6096, 0.25, 0.4542], ["O", "2e", 0.8426, 0.25, 0.9362], ["O", "2e", 0.9757, 0.25, 0.6216], ["O", "4f", 0.226, 0.0164, 0.7519], ["O", "4f", 0.3973, 0.5158, 0.2142]], "relaxed_in": "r²SCAN+U (U = 2.5 eV on Fe)", "before_relaxation": {"source": "a measured one from the Crystallography Open Database", "space_group": "P2_1/m", "cell": {"a": 7.92, "b": 5.146, "c": 9.014, "beta": 102.76}, "sites": [["K", "2e", 0.0746, 0.25, 0.215], ["Fe", "2e", 0.5896, 0.25, 0.2278], ["H", "4f", 0.355, 0.632, 0.512], ["S", "2e", 0.1653, 0.25, 0.6531], ["S", "2e", 0.6554, 0.25, 0.8817], ["O", "2e", 0.2399, 0.25, 0.5191], ["O", "2e", 0.5619, 0.25, 0.0062], ["O", "2e", 0.6035, 0.25, 0.4554], ["O", "2e", 0.8414, 0.25, 0.9354], ["O", "2e", 0.9794, 0.25, 0.621], ["O", "4f", 0.2287, 0.0179, 0.7499], ["O", "4f", 0.3986, 0.5167, 0.2139]]}}, "notes_on_the_results": {"notes": ["DFT reaches this structure both by itself and after a learned potential has taken the relaxation's first steps. No distortion of lower symmetry was looked for, except any that an order of spins or orbitals brings, so the crystal may be unstable against one.", "Through its 6 O, Fe shares corners with 5 S. Through its 4 O, S1 shares corners with 2 Fe. Through its 4 O, S2 shares corners with 3 Fe. That count leaves out K.", "Occupations of the d shells' natural orbitals, out of 1 for each spin, with U = 2.5 eV on Fe: Fe, majority 1.00 × 2, 0.99 × 3 and minority 0.23, 0.22, 0.10, 0.08, 0.07."]}, "run_times": {"relaxation_and_ground_state": ["The learned potential PET-OMat, first guess at the structure, which DFT may not use (30 atoms): 16 s on 4 vCPUs (AMD EPYC).", "r²SCAN+U single point, 17 runs (spin-polarised): from 9 s (30 atoms, 32 k-points, light settings) to 59 s (60 atoms, 60 k-points) on 16 vCPUs (AMD EPYC), summing to 4.9 min.", "r²SCAN+U single point (30 atoms, 32 k-points, light settings): 14 s on 4 vCPUs (AMD EPYC).", "r²SCAN+U relaxation, 2 runs (30 atoms, spin-polarised): 21 s (24 k-points, 9 steps) and 26 s (32 k-points, 8 steps) on 16 vCPUs (AMD EPYC).", "r²SCAN+U single point with band energies, 2 runs (60 atoms, 60 k-points, spin-polarised): 1.7 min (bands at 38 k-points) and 2.8 min (bands at 95 k-points) on 16 vCPUs (AMD EPYC).", "Together these used 2.7 vCPU-hours."]}}